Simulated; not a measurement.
{"film": "amorphous In–Ga–Zn oxide (In:Ga:Zn = 5:1:3)", "defect": "one H in an oxygen vacancy", "method": "Plane-wave PAW DFT in VASP 6.6.1, with the potentials In_d, Ga_d_GW, Zn, O and H, at 450 eV, in a periodic amorphous cell of about 72 metal atoms, made self-consistent at the one k-point (¼, ¼, ¼). Each run begins with a rough one in PBEsol, which in a charged cell gives a BRMIX warning, as it starts from neutral atoms. Every run is a single point at a structure that r²SCAN relaxed in our DFT code, in a cell that a learned potential had quenched. A defect's structure is a minimum from a search about one site. It needn't be the lowest there, nor its charge the stable one. The cell has one defect for about 100 O, and a uniform background cancels any charge. Its O are matched to the perfect film's by the least movement, which also names any vacant site, and a distance from the defect is from the nearest of that site and its H. r²SCAN and LAK are meta-GGAs, and HSE06 is a screened hybrid. A quadrupole coupling, as NMR sees it, is C_Q = eQV_zz/h, where V_zz is the largest principal value in size of the electric field gradient at the nucleus, with the atoms at rest and no spin. η is that tensor's asymmetry, from 0 to 1, and near 1 the sign of C_Q means little. Q is 2.85783 for ²H, −25.58 for ¹⁷O, 772 for ¹¹⁵In, 107 for ⁷¹Ga and 122 for ⁶⁷Zn, in mb (Pyykkö, Mol. Phys. 116, 1328, 2018), the last good to 8%. The cores are frozen, so their polarisation is left out. The atoms described are any H, any hydroxyl's O, the nearest metal to any H on metal and, where electrons are trapped, the nearby metal or pair of metals whose spheres gain most s electrons in r²SCAN. Beside an H, those must also match the metals that hold the electrons in our DFT code. If that leaves no O or no metal, the most changed one is added, which is that within 4 Å whose 1s level the defect moves most, up or down. In, Ga and Zn count as bonded to O within 2.65, 2.35 and 2.5 Å, and to H within 2.45, 2.2 and 2.25, and H to O within 1.3.", "film's_making": "The film is modelled by 6 cubic, periodic and stoichiometric cells of 168 atoms, with no surface and no hydrogen of their own. A learned potential cooled each from a melt, at 10 K/ps from 1,900 to 700 K, at no pressure. 2 more of this film's cells were dropped for beginning to crystallise. r²SCAN relaxed the cells to zero pressure, though a cube keeps a shear stress of about 1 GPa, and aged them: it put a vacancy (neutral, and +2) or a proton at each O, or a hydride beside each metal atom, relaxed, undid that and relaxed again, and kept any form that was over 0.04 eV lower with no O–O or metal–metal bond. A wider search can still find lower ones. A sputtered or ALD film isn't made so, and its structure may differ.", "known_errors": "Against PySCF's r²SCAN with all electrons in 11 small molecules, the gradients at In, Ga and Zn were on average 10 to 12% too small with the usual potentials, and 2 to 4% with semicore ones, which free the next s and p shells. With either they were about 4% too small at O, and 3% too large at H. In four cells of amorphous InGaZnO₄, semicore potentials raised In's by 10%, Ga's by 9% and Zn's by 4%. No value here is corrected for that. In five defects' cells with the usual potentials, a cutoff of 600 eV or four k-points moved an element's in r²SCAN by under 1% on average. No larger cell was tried, and no second code has repeated a film.", "lab_check": "Against seven measured couplings of Zn, Ga and O in crystalline oxides and hydroxides, r²SCAN's median miss was 20%, which misses our bar of 15%, LAK's 20% and HSE06's 18%. r²SCAN's were 20 to 26% too small at three Ga, 43% at the one Zn, and up to 17% too large at three O. With semicore potentials, which we tried afterwards, its median miss was 18%. We found none at In or H, or in a film.", "series": "Quadrupole couplings: single H atoms in oxygen vacancies in amorphous In–Ga–Zn oxide (In:Ga:Zn = 5:1:3)", "cell": {"name": "cell 5, site 82", "atoms_with_no_defect": "In40 Ga8 Zn24 O96", "side_Å": 12.97, "film's_density_g/cm³": 6.31}, "charge": "+1", "hydrogen_is": "H on metal", "metals_about_the_vacant_site_in_the_perfect_film": "In4", "atoms_within_4_Å_of_the_defect_or_described_below,_by_their_numbers_in_this_cell,_xyz_in_Å": "the vacant site: -0.22 0.08 0.02; H 167: 0.00 0.00 0.00; In 24: 1.16 1.47 -0.55; In 32: -0.19 -0.47 1.99; In 27: -0.17 -1.98 -0.92; O 100: -0.07 -2.44 1.13; O 152: -0.75 2.68 -0.73; O 165: 2.05 -0.29 1.99; O 117: -0.68 1.75 2.32; O 145: 0.86 0.81 -2.67; O 114: -2.24 -2.22 -0.45; O 102: 1.91 -1.93 -1.58; O 155: 3.12 0.69 -0.39; O 146: -2.23 -1.23 2.18; O 125: -3.26 0.68 -1.16; O 118: 1.71 2.88 1.03; In 6: -1.84 3.09 1.07; In 3: -2.00 2.21 -2.34; O 73: -0.43 -2.12 -2.98; Ga 41: -3.60 -1.10 -0.95; Zn 59: 2.43 -0.47 -2.84; Ga 46: 3.66 -0.18 1.18; Zn 50: -0.35 -0.33 -3.87", "nuclei": [{"nucleus": "²H of atom 167", "is": "an H on metal", "neighbours_(and_how_many_O_each_metal_has)": "In at 1.95 Å (5 O), In at 2.05 Å (5 O), In at 2.19 Å (5 O); nearest O at 2.69 and 2.87 Å", "C_Q_MHz": {"r²SCAN": -0.032, "LAK": -0.034, "HSE06": -0.034}, "η": {"r²SCAN": 0.99, "LAK": 0.98, "HSE06": 0.96}}, {"nucleus": "¹⁷O of atom 125", "is": "the most changed O within 4 Å", "neighbours_(and_how_many_O_each_metal_has)": "Ga at 1.82 Å (4 O), In at 2.11 Å (6 O), In at 2.30 Å (5 O)", "from_the_defect_Å": 3.31, "in_the_perfect_film": "Ga at 1.85 Å (4 O), In at 2.15 Å (6 O), In at 2.20 Å (5 O)", "moved_from_there_Å": 0.28, "in_the_perfect_film_in_r²SCAN": {"C_Q_MHz": 4.33, "η": 0.51}, "C_Q_MHz": {"r²SCAN": 5.65, "LAK": 5.31, "HSE06": 5.85}, "η": {"r²SCAN": 0.62, "LAK": 0.62, "HSE06": 0.62}}, {"nucleus": "¹¹⁵In of atom 24", "is": "the nearest metal to an H on metal", "neighbours": "O at 2.12, 2.18, 2.21, 2.25 and 2.26 Å; H at 1.95 Å; nearest metal In at 3.10 Å", "from_the_defect_Å": 1.95, "in_the_perfect_film": "O at 2.11, 2.13, 2.17, 2.20, 2.23 and 2.34 Å; nearest metal In at 3.12 Å", "moved_from_there_Å": 0.13, "in_the_perfect_film_in_r²SCAN": {"C_Q_MHz": -114, "η": 0.3}, "C_Q_MHz": {"r²SCAN": 87, "LAK": 85, "HSE06": 89}, "η": {"r²SCAN": 0.57, "LAK": 0.56, "HSE06": 0.56}}], "other_atoms_within_4_Å": {"columns": "the atom (and its neighbours), its distance from the defect in Å, C_Q in MHz in the perfect film in r²SCAN, the same here in r²SCAN, LAK and HSE06, and η here in r²SCAN", "rows": ["In 32 (5 O and 1 H, was 6 O) 2.04 -225 -173 -171 -182 0.70", "In 27 (5 O and 1 H, was 6 O) 2.19 -231 338 337 358 0.67", "O 100 (In4) 2.69 -2.30 -2.59 -2.41 -2.74 0.57", "O 152 (In4) 2.75 3.71 2.21 2.01 2.37 0.47", "O 165 (InGaZn) 2.87 -4.99 -5.03 -4.71 -5.28 0.86", "O 117 (In4) 2.88 3.78 3.43 3.29 3.58 0.36", "O 145 (In2Zn2) 2.92 2.91 2.66 2.49 2.81 0.15", "O 114 (In2Ga) 3.10 5.27 5.61 5.31 5.80 0.37", "O 102 (In2Zn2) 3.15 -1.52 -1.78 -1.69 -1.87 0.53", "O 155 (In2Ga) 3.22 4.71 4.67 4.37 4.88 0.30", "O 146 (In3) 3.23 4.07 5.10 4.69 5.40 0.51", "O 118 (In4) 3.51 3.94 4.15 3.83 4.35 0.85", "In 6 (5 O) 3.57 232 -334 -331 -356 0.19", "In 3 (5 O, was 4 O) 3.64 194 222 222 233 0.87", "O 73 (In3Zn) 3.68 1.23 1.43 1.26 1.50 0.20", "Ga 41 (4 O) 3.71 -13.2 -15.9 -16.0 -16.7 0.61", "Zn 59 (4 O) 3.76 17.8 19.1 19.5 19.4 0.96", "Ga 46 (4 O) 3.85 -20.3 -20.5 -20.5 -21.4 0.91", "Zn 50 (4 O) 3.90 10.1 14.5 14.5 14.7 0.16"]}, "run_times": ["r²SCAN ground state, with core levels and field gradients, in VASP, 2 runs (168 atoms): 481 to 848 s each on 16 vCPUs (AMD EPYC, Intel Xeon).", "LAK ground state, with core levels and field gradients, in VASP (168 atoms): 740 s on 16 vCPUs (Intel Xeon).", "HSE06 ground state, with core levels and field gradients, in VASP (168 atoms): 2,264 s on 16 vCPUs (Intel Xeon)."]}